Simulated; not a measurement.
{"material": "amorphous Hf₄₇Zr₂₈Ta₁₃Al₁₂ oxide", "nominal_atomic_percent": {"Al": 3.99, "Hf": 15.64, "O": 66.72, "Ta": 4.33, "Zr": 9.32}, "how_its_cells_were_made": "The learned potential PET-MAD-S 1.6 cooled 6 melts of about 98 atoms (starting temperature 4000 to 4500 K) at 88 to 99 K/ps, with its pressure corrected to DFT's, to 45% of their starting temperature, and then to 300 K in a few ps. VASP, in r²SCAN+rVV10 without spin, then relaxed each glass's atoms and volume at 0 K. Springs kept the hot anions from pairing. So fast a quench leaves more disorder than a real glass has, and the composition may really crystallise or unmix.", "cell": "Number 6 of 6. One cell's values scatter about the glass's.", "atoms_in_the_cell": {"Al": 4, "Hf": 15, "O": 64, "Ta": 4, "Zr": 9}, "structure": {"method": "A learned potential's quench, last relaxed in r²SCAN+rVV10 by our DFT code.", "cubic_cell_side_angstrom": 10.488, "positions_angstrom": {"Al": [[8.6, 10.28, 4.73], [6.99, 1.43, 9.46], [5.07, 6.98, 0.25], [3.36, 2.44, 9.35]], "Hf": [[10.16, 6.9, 1.72], [10.07, 3.15, 3.89], [0.65, 0.2, 1.97], [6.94, 2.33, 4.1], [2.71, 4.0, 4.67], [8.0, 10.15, 1.86], [9.8, 4.69, 9.42], [3.04, 8.76, 7.18], [5.08, 9.97, 0.06], [5.19, 3.09, 6.56], [6.95, 7.41, 3.01], [8.49, 2.14, 7.02], [6.53, 9.31, 7.25], [10.18, 8.59, 7.2], [6.17, 4.66, 9.15]], "O": [[8.43, 8.24, 1.24], [7.97, 8.71, 3.95], [7.04, 0.43, 3.55], [0.24, 2.93, 10.18], [2.12, 7.42, 8.72], [6.84, 0.77, 0.6], [4.14, 3.64, 8.33], [2.24, 10.3, 6.08], [0.71, 2.28, 2.32], [1.29, 4.9, 9.1], [3.58, 9.57, 8.96], [5.29, 1.57, 5.03], [8.04, 3.8, 10.21], [5.89, 3.36, 2.72], [3.11, 6.25, 4.21], [0.8, 8.67, 1.39], [6.69, 6.04, 0.26], [4.63, 4.42, 5.14], [9.88, 9.75, 5.79], [6.05, 0.08, 8.77], [6.69, 7.4, 6.58], [3.14, 9.16, 3.24], [0.17, 7.17, 3.68], [8.37, 8.73, 8.24], [3.23, 2.6, 6.18], [1.97, 6.31, 1.67], [9.17, 3.94, 7.57], [1.83, 5.05, 6.22], [3.75, 8.29, 0.69], [8.61, 1.21, 8.86], [3.21, 3.48, 2.73], [4.46, 5.87, 9.53], [6.91, 5.93, 4.54], [8.92, 1.8, 4.97], [9.88, 6.78, 10.04], [2.99, 3.34, 0.32], [7.18, 3.36, 5.81], [4.93, 6.5, 2.01], [6.58, 2.66, 8.21], [8.41, 3.04, 2.73], [7.91, 5.82, 8.55], [5.67, 3.59, 0.35], [0.72, 9.62, 8.61], [4.76, 9.44, 6.18], [3.86, 6.94, 6.95], [4.46, 0.9, 2.35], [1.35, 7.74, 6.2], [6.04, 9.17, 1.96], [1.04, 4.65, 3.61], [1.73, 0.37, 0.27], [10.44, 1.56, 7.27], [9.52, 4.79, 5.04], [4.4, 1.42, 10.32], [6.01, 8.26, 9.81], [8.31, 5.99, 2.36], [5.93, 5.03, 7.13], [9.6, 6.73, 6.51], [2.13, 1.66, 8.42], [5.19, 7.95, 4.07], [1.17, 2.42, 4.94], [9.57, 0.02, 3.18], [10.18, 4.91, 1.15], [9.64, 0.34, 0.68], [7.48, 0.18, 6.23]], "Ta": [[3.3, 7.32, 2.66], [1.71, 1.48, 6.53], [0.52, 6.2, 5.22], [4.47, 2.62, 1.55]], "Zr": [[7.41, 4.35, 1.52], [4.94, 10.06, 3.92], [1.44, 4.0, 1.41], [1.96, 8.82, 10.14], [2.86, 5.58, 8.21], [0.15, 1.12, 9.43], [7.98, 7.48, 9.75], [7.93, 5.48, 6.36], [5.13, 6.44, 5.48]]}}, "density": {"method": "The volume that VASP's r²SCAN+rVV10 gave after the learned potential's quench.", "known_error": "It was 4% from the measured density (root mean square) in 45 oxide glasses and dense films.", "g_per_cm3": 7.71}, "thermal_conductivity": {"method": "Calculated by the harmonic theory of Allen and Feldman, in r²SCAN+rVV10 without spin, by our plane-wave PAW DFT code. That relaxed the cell's atoms again at its volume, to 0.003 eV/Å, and found its force constants by perturbation theory, at 500 eV and Γ. They were interpolated to 4×4×4 wavevectors, with the long-ranged forces of the Born charges. A mode's diffusivity sums its couplings to the others by the heat flux, and we gave that sum's delta function a Gaussian's standard deviation of 1.2 meV, which is four spacings of the lower half of the modes. The modes have Bose–Einstein statistics, and the structure is frozen at every temperature. Anharmonicity, the long free paths of sound waves, any electrons' heat and a film's interfaces are left out.", "known_error": "It usually reads low, and it failed its check on films. For about 55 bulk oxide glasses at room temperature, it gave a median 0.8 of the measured value, and 0.65 to 1.1 for eight in ten. About a quarter of those were measured as diffusivities, which we multiplied by our own heat capacities. For 19 oxide and nitride films the median was 0.8 too, but that range was 0.5 to 1.6, and it predicted the changes between one laboratory's films no better than assuming none. In–Zn and In–Ga–Zn oxides read 0.45 to 0.75, and no oxide of Hf or Zr could be checked. Other temperatures are nearly unchecked, and the cold values can be much lower still, as Si₃N₄'s was at 100 K.", "at_300_k_w_per_m_k": 0.869, "along_x_y_and_z_at_300_k_w_per_m_k": [0.872, 0.841, 0.895], "by_temperature_w_per_m_k": {"100 K": 0.409, "150 K": 0.576, "200 K": 0.704, "250 K": 0.8, "300 K": 0.869, "400 K": 0.958, "500 K": 1.01, "600 K": 1.04}}, "dielectric_response": {"method": "Perturbation theory in r²SCAN+rVV10 by our DFT code, on a shifted 2×2×2 mesh, with the ions' part from the harmonic modes at Γ. One soft mode can dominate that part in a cell.", "known_error": "These weren't themselves checked against measurements. In 356 oxide cells both constants were a median 2% above those of a method in VASP, whose static constant erred by about 25% against measured oxides. That one was 1.6 to 1.8 times too high for five of nine films with much La or Zr, and only 0.4 to 0.6 of the four highest measured constants, those of Nb₂O₅, SrTa₂O₆, LaLuO₃ and a bismuth borate.", "electronic_dielectric_constant": 4.41, "static_dielectric_constant": 20.9, "mean_born_charges_e": {"Al": 3.17, "Hf": 5.0, "O": -2.46, "Ta": 5.71, "Zr": 5.2}}, "run_times": ["r²SCAN+rVV10 relaxation, perturbation theory with a field and Allen–Feldman sums in our DFT code (96 atoms): 550 s on 16 vCPUs (AMD EPYC)."]}